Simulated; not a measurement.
{"formula": "Bi3B6O14", "space_group": "P1", "property": "magnetic ground state among collinear orders", "method": {"name": "r²SCAN", "program": "dft", "known_error": "On insulators without a U in our tests, it told rightly whether a magnet has a net moment or is an antiferromagnet in 124 of 135, missed measured ordered moments by 0.4 μB on average, and gave an order to 9 of 22 that really have none. Its competing phases and elements may have used any of our builds. Put on one zero, their energies agreed within 0.13 meV per atom in nine of ten, but about one magnetic run in fifty ended in another state."}, "notes": ["The moments are spins alone, and a site's is that within a sphere whose radius is about 0.4 of its atom's shortest bond.", "A label such as Bi1 counts that element's sites, in the structure's order.", "The values with spin–orbit coupling rest on a further run, with no atom moved and the spins started along c. All the others leave it out."], "caution": "Some of these results are doubtful; see the notes after them.", "values": {"magnetic_order": "ferromagnetic", "kind_of_order_is_decided_in_this_method": false, "net_moment_μB_per_formula_unit": 1.0, "magnetisation_T": 0.048, "site_moments_μB": {"Bi1": 0.06, "O1": 0.17, "O5": 0.16, "O9": 0.15, "O13": 0.03, "O14": 0.09}, "with_spin_orbit": {"sizes_of_spin_moments_μB": {"O": {"from": 0.0, "to": 0.17}}, "net_spin_moment_μB_per_formula_unit": 1.0}, "without_it_on_the_same_k_points": {"sizes_of_spin_moments_μB": {"O": {"from": 0.0, "to": 0.17}}, "net_spin_moment_μB_per_formula_unit": 1.0}, "list_of_orders": [{"order": "spins opposed in all of the O1–O5 pairs at 4.89 Å, all at 5.97 Å, none of the O1–O1 pairs at 6.46 Å and all at 6.58 Å (0.2 μB on only half of the O)", "energy_meV_per_magnetic_atom": -0.3}, {"order": "spins opposed in none of the O1–O5 pairs at 4.89 Å, all at 5.97 Å, all of the O1–O1 pairs at 6.46 Å and half at 6.58 Å", "energy_meV_per_magnetic_atom": -0.1}, {"order": "parallel spins", "energy_meV_per_magnetic_atom": 0}]}, "structure": {"cell": {"a": 6.614, "b": 6.581, "c": 6.58, "alpha": 58.82, "beta": 88.78, "gamma": 87.28}, "sites": [["Bi", "1a", 0, 0, 0], ["Bi", "1a", 0.3073, 0.6042, 0.5942], ["Bi", "1a", 0.5993, 0.3795, 0.1599], ["B", "1a", 0.1477, 0.4408, 0.1757], ["B", "1a", 0.3314, 0.1593, 0.5827], ["B", "1a", 0.4864, 0.0123, 0.987], ["B", "1a", 0.6406, 0.9018, 0.7023], ["B", "1a", 0.8866, 0.6255, 0.6533], ["B", "1a", 0.9901, 0.0493, 0.5062], ["O", "1a", -0.0044, 0.6275, 0.1122], ["O", "1a", 0.1491, 1.0288, 0.6691], ["O", "1a", 0.2896, 0.3986, 0.3735], ["O", "1a", 0.2972, 0.4682, 0.9904], ["O", "1a", 0.3136, 0.9242, 0.1459], ["O", "1a", 0.413, 0.2131, 0.7518], ["O", "1a", 0.4764, 0.0207, 0.5255], ["O", "1a", 0.5781, 0.8329, 0.9397], ["O", "1a", 0.6453, 0.0937, 0.0792], ["O", "1a", 0.6974, 0.6591, 0.7243], ["O", "1a", 0.8062, 0.0605, 0.6219], ["O", "1a", 0.9931, 0.8257, 0.4954], ["O", "1a", 0.9945, 0.4231, 0.7171], ["O", "1a", 1.0236, 0.2306, 0.2608]], "relaxed_in": "r²SCAN", "starting_structure": "a calculated one from the Materials Project"}, "ground_state": {"method": "r²SCAN", "program": "dft", "energy_above_hull_meV_per_atom": 76}, "notes_on_the_results": {"notes": ["By their coarse meshes of k-points, the list's energies can be several meV off.", "The crystal's relaxation moved far from the starting structure.", "Another structure of this formula, one from the Materials Project in space group P1 too but with its atoms arranged differently, lies 7 meV per atom below the crystal.", "The magnetic order is undecided, since the lowest states are too close to rank with confidence. One of them has opposed spins and no net moment, and the values are for another.", "No state is clearly lower than this one, of those found from 17 collinear starts. The list's distances and energies, per magnetic atom, are from rougher runs with fewer k-points, on the structure relaxed from parallel spins. With the full k-points, and relaxed only where that promised a gain, the best other state lies 0.3 meV per magnetic atom lower. That is so slight that parallel spins are shown by convention. In the rougher runs, an opposed order at +1.5 meV per magnetic atom has a gap in r²SCAN that is 0.15 eV wider than parallel spins'. The list leaves out further states, from +0.3 up. The atoms that count as magnetic here are 2/7 of the O.", "In r²SCAN, a gap as narrow as this crystal's is often half the real one, or less.", "By the formula's charges, its Bi has a partly filled s shell, so in the real crystal those ions may split into two valences, and have no moments. In our tests the lowest forms of BaBiO₃, SrBiO₃ and BiO₂ had two Bi sites and no moments."]}}